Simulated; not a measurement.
{"formula": "PbUTe2O8", "space_group": "P2_1/c", "property": "effective masses", "method": {"name": "r²SCAN+rVV10 without spin–orbit coupling or phonons, as the bare bands' conductivity masses, averaged over each edge's carriers at 300 K", "program": "The DFT code and BoltzTraP2 26.3.1"}, "notes": ["A carrier's mass is the harmonic mean over directions.", "The distance to the next band is the least at one k-point, among the states within 0.1 eV of the edge.", "A density-of-states mass gives the effective density of states at 300 K, and can lie under the conductivity mass where a band isn't parabolic.", "Values are capped at 50 mₑ. A heavier mass is only rough, and the interpolation's noise can make it far too light.", "In reality an actinide's 5f bands are much changed by spin–orbit coupling and by correlation, which are left out, so the figures for any edge that is made of them are only a rough guide.", "Coordinates of k are in the reciprocal axes of the conventional cell.", "The remaining notes are on the crystal's structure and ground state.", "Where empty 5f levels set the gap, that in r²SCAN+rVV10 can be far narrower than a hybrid functional's, and we haven't tested it against measurement.", "With spin–orbit coupling a gap in r²SCAN+rVV10 is usually too narrow, so it needn't be nearer the real one than the gap without."], "caution": "Some of these results are doubtful; see the notes after them.", "structure": {"cell": {"a": 7.707, "b": 7.021, "c": 13.679, "beta": 94.07}, "sites": [["Pb", "4e", 0.0635, 0.1342, 0.3219], ["U", "4e", 0.4503, 0.6531, 0.6911], ["Te", "4e", 0.1479, 0.6854, 0.4529], ["Te", "4e", 0.3143, 0.1621, 0.574], ["O", "4e", 0.0227, 0.1754, 0.9557], ["O", "4e", 0.1112, 0.1506, 0.6407], ["O", "4e", 0.2103, 0.5497, 0.9655], ["O", "4e", 0.2302, 0.6697, 0.7383], ["O", "4e", 0.3345, 0.6103, 0.5421], ["O", "4e", 0.3286, 0.1435, 0.8513], ["O", "4e", 0.4294, 0.169, 0.1799], ["O", "4e", 0.4348, 0.5308, 0.1501]], "relaxed_in": "r²SCAN+rVV10", "starting_structure": "a measured one from the Crystallography Open Database"}, "values": {"electron_mass_mₑ": 27, "electron_masses_by_direction_mₑ": {"along b": 9.0, "at 2° from the normal to the ab plane": "over 50", "at 2° from a": "over 50"}, "electron_density_of_states_mass_mₑ": 20, "effective_density_of_conduction_states_at_300_K_per_cm3": 2.2e+21, "conduction_bottom_at": "Γ", "distance_to_the_next_conduction_band_eV": 0.0, "hole_mass_mₑ": 6.3, "hole_masses_by_direction_mₑ": {"at 10° from the normal to the bc plane": 4.9, "along b": 5.2, "at 10° from c": 13}, "hole_density_of_states_mass_mₑ": 6.6, "effective_density_of_valence_states_at_300_K_per_cm3": 4.2e+20, "valence_top_at": "near k = (0.5, 0.37, 0)", "distance_to_the_next_valence_band_eV": 0.0}, "ground_state": {"method": "r²SCAN+rVV10", "program": "dft", "energy_above_hull_meV_per_atom": 0, "magnetic_order": "none"}, "notes_on_the_results": {"notes": ["Electrons, whose edge lies at Γ: 8.99 mₑ along b, 1600 at 2° from the normal to the ab plane and 6000 at 2° from a, with a harmonic mean of 26.8. Their density-of-states mass, with all bands and valleys, is 19.8 mₑ. At the edge's own wavevector, the next band lies 0.01 eV higher. Among the states within 0.1 eV of the edge, that vertical distance falls to zero.", "With spin–orbit coupling the conduction bottom is at the zone-boundary point k = (0.5, 0, 0), so the electrons' masses may differ from these.", "The remaining notes are on the crystal's structure and ground state.", "The ground state's band edges weren't searched for again with spin–orbit coupling, so its gap with that may be too wide."], "on_the_method": {"known_error": "We have no test on bands as narrow as its electrons' and holes', whose masses depend strongly on the functional, and whose real carriers often hop as small polarons."}}, "run_times": {"this_property": ["r²SCAN+rVV10 single point with band energies, 6 runs (48 atoms, 18 k-points): from 19 s (bands at 1 k-point) to 2.0 min (bands at 320 k-points) on 16 vCPUs, summing to 6.9 min.", "BoltzTraP2, band interpolation and Boltzmann transport (48 atoms, 22 bands, 247 irreducible k-points): 5 s on 4 vCPUs (AMD EPYC).", "Together these used 1.8 vCPU-hours."]}}